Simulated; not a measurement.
{"formula": "Y3ReO8", "space_group": "P2_1/c", "property": "Bader charges", "method": {"name": "r²SCAN, with Bader's analysis of the density", "program": "our DFT code", "known_error": "In our tests on over 100 crystals, our DFT code's and VASP's mean charges of an element differed by 0.01 e in the median, and by about 0.3 e at most, in perchlorates, where our DFT code's match a calculation with all the electrons."}, "notes": ["Sites are numbered by element in the order of the structure's list, and are given only where an element's atoms differ by 0.05 e or more.", "A Bader charge is not an oxidation state: in a salt it's usually smaller, and in an alloy it also counts how the atoms share the space.", "Our own script averages the atoms' charges, and gives any maximum of the density on a bond between two like atoms of a non-metal or metalloid to those atoms.", "The values leave out spin–orbit coupling.", "The remaining notes are on the crystal's structure and ground state.", "The gap in r²SCAN is typically 20 to 30% too narrow, by our tests."], "caution": "The crystal's structure or ground state is in some doubt; see the notes after the results.", "values": {"mean_charges_e": {"Y": 2.26, "Re": 3.12, "O": -1.24}, "charges_of_unlike_sites_e": {"O1": -1.05, "O2": -1.21, "O3": -1.16, "O4": -1.22, "O5": -1.4, "O6": -1.28, "O7": -1.4, "O8": -1.19}, "mean_basin_volumes_Å3": {"Y": 12.1, "Re": 8.4, "O": 12.5}}, "structure": {"cell": {"a": 7.203, "b": 5.998, "c": 14.389, "beta": 111.35}, "sites": [["Y", "4e", 0.1069, 0.1893, 0.1667], ["Y", "4e", 0.3385, 0.7003, 0.0548], ["Y", "4e", 0.4054, 0.7421, 0.2981], ["Re", "4e", 0.179, 0.2452, 0.41], ["O", "4e", 0.0241, 0.1978, 0.9805], ["O", "4e", 0.0324, 0.7039, 0.7132], ["O", "4e", 0.121, 0.553, 0.9113], ["O", "4e", 0.2512, 0.5443, 0.4043], ["O", "4e", 0.312, 0.0281, 0.673], ["O", "4e", 0.3323, 0.1474, 0.33], ["O", "4e", 0.3521, 0.5282, 0.6576], ["O", "4e", 0.4147, 0.195, 0.5197]], "relaxed_in": "r²SCAN", "starting_structure": "a measured one from the Crystallography Open Database"}, "ground_state": {"method": "r²SCAN", "program": "our DFT code", "energy_above_hull_meV_per_atom": 0, "magnetic_order": "none"}, "notes_on_the_results": {"notes": ["The remaining notes are on the crystal's structure and ground state.", "Learned potentials relaxed some other structures of this formula and put them higher, and DFT didn't calculate them, so one may still be lower."]}, "run_times": {"this_property": ["Our DFT code, r²SCAN single point with Bader charges (48 atoms, 64 k-points): 36 s on 16 vCPUs (AMD EPYC)."]}}